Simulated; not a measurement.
{"formula": "YAuSe2", "space_group": "P-42_1m", "property": "band gap", "method": {"name": "HSE06, without phonons or spin–orbit coupling, but for the values that name the coupling", "program": "dft", "known_error": "In our tests on 150 semiconductors to which it gave 1 to 4 eV, HSE06 missed the measured gap by 0.3 eV on average, and was up to about 1 eV too narrow in ionic ones."}, "notes": ["The change that spin–orbit coupling makes to the gap is from HSE06 made self-consistent with it."], "caution": "The crystal's structure or ground state is in some doubt; see the notes after the results.", "values": {"band_gap_eV": 1.16, "gap_type": "direct", "valence_top_at": "Γ", "conduction_bottom_at": "Γ", "least_direct_gap_eV": 1.16, "band_gap_with_spin_orbit_eV": 1.13, "least_direct_gap_with_spin_orbit_eV": 1.13}, "structure": {"cell": {"a": 6.564, "c": 4.478}, "sites": [["Y", "2c", 0, 0.5, 0.1902], ["Au", "2a", 0, 0, 0], ["Se", "4e", 0.2003, 0.7003, 0.7112]], "relaxed_in": "r²SCAN", "starting_structure": "a calculated one from the Alexandria database"}, "ground_state": {"method": "r²SCAN", "program": "dft", "energy_above_hull_meV_per_atom": 93, "band_gap_eV": 0.67, "band_gap_with_spin_orbit_eV": 0.67, "magnetic_order": "none"}, "notes_on_the_results": {"notes": ["The valence bands are as high at A, to within 0.01 eV.", "The remaining notes are on the crystal's structure and ground state.", "Another structure of this formula, one built by analogy with a form of YAgSe₂, in space group Pnma, lies 37 meV per atom below the crystal."]}, "run_times": {"this_property": ["HSE06 single point with band energies, 2 runs (8 atoms): 11 s (36 k-points, bands at 1 k-point) and 19 s (108 k-points, bands at 2 k-points) on 16 vCPUs (AMD EPYC).", "HSE06+SOC single point with band energies (8 atoms, 36 k-points, bands at 1 k-point): 76 s on 16 vCPUs (AMD EPYC).", "Together these used 28 vCPU-minutes."]}}